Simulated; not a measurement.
{"formula": "IrPd2Zn4", "space_group": "I4/mmm", "property": "plasma frequency and Fermi velocity", "method": {"name": "r²SCAN", "program": "The DFT code and BoltzTraP2 26.3.1", "known_error": "In our tests on 28 metals, its plasma frequencies missed the measured ones by 13% in the median and were mostly too high, most of all in the magnets Fe and FeSn, at 1.7 and 2.6 times the measured."}, "notes": ["BoltzTraP2 interpolated the bands from 1183 irreducible k-points. The sums over the Fermi surface are at 300 K, without spin–orbit coupling. The plasma frequency is Drude's, unscreened. All electrons are taken to have one mean free path λ, which isn't calculated. Correlations that make electrons heavier are left out."], "values": {"plasma_frequency_eV": 5.59, "rms_fermi_velocity_1e5_m_per_s": 8.47, "resistivity_times_mean_free_path_1e-16_ohm_m2": 14.0, "lowest_plasma_frequency_eV": 4.79, "highest_plasma_frequency_eV": 6.92, "resistivity_times_mean_free_path_along_best_axis_1e-16_ohm_m2": 9.43, "resistivity_times_mean_free_path_along_worst_axis_1e-16_ohm_m2": 18.4}, "structure": {"cell": {"a": 5.829, "c": 6.248}, "sites": [["Ir", "2a", 0, 0, 0], ["Pd", "4c", 0, 0.5, 0], ["Zn", "8f", 0.25, 0.25, 0.25]], "relaxed_in": "r²SCAN", "starting_structure": "a calculated one from the Alexandria database"}, "ground_state": {"method": "r²SCAN", "program": "dft", "energy_above_hull_meV_per_atom": 26, "magnetic_order": "none"}, "notes_on_the_results": {"notes": ["The plasma frequency is 4.79 eV in the ab plane and 6.92 along c, with a root mean square of 5.59. On their own k-mesh, these sums have 0.25 states per eV and atom at the Fermi level.", "The resistivity times λ is 18.4 × 10⁻¹⁶ Ω m² in the ab plane and 9.43 along c, with a harmonic mean of 14.0."]}, "run_times": {"this_property": ["r²SCAN single point with band energies, 2 runs (7 atoms, 8×8×8 k-mesh): 14 s (bands at 75 k-points) and 19 s (bands at 180 k-points) on 4 vCPUs (AMD EPYC).", "r²SCAN single point with band energies, 5 runs (7 atoms, 8×8×8 k-mesh): from 9 s (bands at 320 k-points) to 15 s (bands at 1,183 k-points) on 16 vCPUs (AMD EPYC), summing to 58 s.", "BoltzTraP2, band interpolation and Boltzmann transport, 4 runs (7 atoms, 5 bands): from 8 s (453 irreducible k-points) to 16 s (1,183 irreducible k-points) on 4 vCPUs (Intel Xeon), summing to 44 s.", "Together these used 21 vCPU-minutes."]}}